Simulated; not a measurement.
{"title": "Ga (adatom) + In (top layer) → Ga (top layer) + In (adatom), on InN(11-20), with its path", "sort": "an adatom's exchange into the top layer", "process": "epitaxy on InN from the vapour, or its doping, pretreatment or contamination", "equation": "Ga (adatom) + In (top layer) → Ga (top layer) + In (adatom)", "surface": "InN(11-20): the unreconstructed a-plane. It is clean. Before the step it holds one adatom, in the lowest place that was found outside the top layer. The displaced atom ends wherever the lowest path that was found leaves it, which needn't be its own lowest place.", "series": [{"series": "an adatom's exchange into the top layer, as the face changes (dopant: Ga; its sublattice: cation sites; crystal: InN; cover: none)", "what_changes": "the face", "here": "(11-20)"}, {"series": "an adatom's exchange into the top layer, as the dopant changes (its sublattice: cation sites; crystal: InN; face: (11-20); cover: none)", "what_changes": "the dopant", "here": "Ga"}, {"series": "an adatom's exchange into the top layer, as the crystal changes (dopant: Ga; its sublattice: cation sites; face: (11-20); cover: none)", "what_changes": "the crystal", "here": "InN"}], "method": {"slab": "The slab has 5 atomic layers, and was built at the bulk's r²SCAN+rVV10 lattice constants. Its lowest layer is held, as is the underside's ending of H. The top's reconstruction and cover were chosen, and weren't tested against others. For this record DFT relaxed all but the 32 held atoms of the slab's 97 (GaIn₄₀N₄₀H₁₆), in a periodic cell of 12.25 by 11.41 Å at 90° (1.40 nm²) that is 22.5 Å high.", "dft": "Plane-wave PAW DFT in our DFT code, with a cutoff of 510 eV (around which the plane waves fade out), a 2×2 mesh of k-points shifted from Γ by 0.5 and 0.5 of a step, Gaussian smearing of 0.02 eV and a dipole correction. Structures were converged on r²SCAN+rVV10's own forces, to 0.03 eV/Å unless a doubt says otherwise, by our optimiser, in which a learned potential only chooses the next point. Each energy is then a single point with a search for lower electronic states, magnetic ones included. The values in HSE06-D3(BJ), rev-vdW-DF2 and RPBE are such single points on r²SCAN+rVV10's structures, and not those methods' own minima or saddles. RPBE has no dispersion term, so can put a state that dispersion binds, as it does a large adsorbed molecule, far too high.", "search": "Paths were searched with the potential PET-MAD (PET-MAD-S 1.6, learned from r²SCAN without spin), with D3(BJ) added. It relaxed 32 chains of images to 8 given ends, and found 32 paths, repeats included. 6 of the lowest paths were then tried in DFT. The record gives one that runs downhill from the gas if there is one, and otherwise the lowest, preferring those without side reactions. Each saddle has a negative curvature in DFT, and was followed down on both sides. A lower path, or another reaction altogether, may exist.", "zero_point_terms": "They are harmonic, from the vibrations of 6 atoms at and around the reacting bonds, with all the others held. Each is for r²SCAN+rVV10's own states, and needn't suit a method whose value is between others.", "warnings": "The optimiser's points go through the program's interface for dynamics, which can warn of a trajectory's energy whenever the search jumps to an unrelated structure. A real change of electronic state at a given structure shows against its single point, and is then listed as a doubt."}, "known_errors": ["This sort of step hasn't been checked against measurements. Where 17 of our saddles' energies from the gas were set against experiments, mostly for small molecules on silicon and metals, r²SCAN+rVV10 was off by 0.38 eV on average (70% of their mean size), and too low in 16. On the same structures the error was 0.30 eV (55%) in rev-vdW-DF2, 0.28 eV (51%) in RPBE.", "In 94 random steps of this kind, a second search with two to four times the tries found a path more than 0.1 eV lower, or one with no barrier, in 6, where barriers averaged 1.0 eV. Six slower ones hadn't ended, and neither search can find a mechanism that wasn't among its routes.", "On our structures, mostly of non-metals, VASP's single points repeated 133 of r²SCAN+rVV10's barriers to 0.008 eV on average (1% of their mean size), and 159 reaction energies to 0.012 eV (1%). A finer k-mesh moved such values by under 0.01 eV on average (under 1%), and by 0.17 eV at most.", "Energies are electronic ones, extrapolated to no smearing, with no zero-point, thermal or entropy terms and no spin–orbit coupling. They hold for this slab and coverage, and the slab's size wasn't varied for this case."], "reacting_bonds": {"site_and_mechanism": "the Ga adatom takes a top In atom's place, and pushes it out onto the surface"}, "outcome": "4 saddles were found on the path.", "values": [{"quantity": "barrier", "definition": "The energy of saddle 3 less that of the surface before the step. It's the path's largest rise from a minimum to a later saddle. The path itself starts 0.15 eV above the latter, and no barrier between those two was calculated.", "eV": {"r²SCAN+rVV10": 1.17, "HSE06-D3(BJ)": 1.3, "rev-vdW-DF2": 1.06, "RPBE": 1.11}, "agreement": "The slab's 3 methods with dispersion span 0.24 eV, or 21% of r²SCAN+rVV10's value.", "zero_point_term_to_add_eV": {"r²SCAN+rVV10": -0.01}}, {"quantity": "reverse barrier", "definition": "The energy of saddle 3 less that of the path's end. It's the largest such rise on the way back from the path's end.", "eV": {"r²SCAN+rVV10": 2.14, "HSE06-D3(BJ)": 2.28, "rev-vdW-DF2": 2.16, "RPBE": 2.22}, "agreement": "The slab's 3 methods with dispersion span 0.14 eV, or 7% of r²SCAN+rVV10's value.", "zero_point_term_to_add_eV": {"r²SCAN+rVV10": -0.02}}, {"quantity": "reaction energy", "definition": "The energy of the path's end less that of the surface before the step. It's negative where the step releases energy. The product is the minimum in which this path ends, and may not be the lowest.", "eV": {"r²SCAN+rVV10": -0.97, "HSE06-D3(BJ)": -0.99, "rev-vdW-DF2": -1.1, "RPBE": -1.11}, "agreement": "The slab's 3 methods with dispersion agree on the sign, and span 0.13 eV, or 13% of r²SCAN+rVV10's value. RPBE, without dispersion, has the same sign as r²SCAN+rVV10.", "zero_point_term_to_add_eV": {"r²SCAN+rVV10": 0.01}}, {"quantity": "reaction energy to the lowest product found", "definition": "The same equation's energy, to the lowest product found, which DFT relaxed from a like state that this or another case had reached on the same face. This case's series take this value. In it In10 is bonded to N11, In1, In13 and In29; Ga97 is bonded to N12, N7 and N24.", "eV": {"r²SCAN+rVV10": -1.27, "HSE06-D3(BJ)": -1.31, "rev-vdW-DF2": -1.18, "RPBE": -1.18}, "agreement": "The slab's 3 methods with dispersion agree on the sign, and span 0.13 eV, or 10% of r²SCAN+rVV10's value. RPBE, without dispersion, has the same sign as r²SCAN+rVV10."}], "rate_constants": {"about": "log₁₀ of rates in s⁻¹ over one saddle at one site, by harmonic transition-state theory. Each takes its method's energies, and r²SCAN+rVV10's quantum vibrations of the atoms that the zero-point terms cover, with those under 50 cm⁻¹ raised to that. The spread is that of the methods with dispersion. It isn't the whole error, since tunnelling, other paths, anharmonic motion and the other atoms' entropy are left out. None is given where a barrier is too low for the theory, or from a molecule that the method binds by under 3kT. They haven't been checked against measurements, and aren't rates of growth or etching.", "tables": [{"of": "From the surface before the step over saddle 3.", "rates": [{"celsius": 400, "log10_per_second": {"r²SCAN+rVV10": 3.6, "HSE06-D3(BJ)": 2.7, "rev-vdW-DF2": 4.4, "RPBE": 4.0}, "spread_in_decades": 1.7}, {"celsius": 550, "log10_per_second": {"r²SCAN+rVV10": 5.2, "HSE06-D3(BJ)": 4.4, "rev-vdW-DF2": 5.9, "RPBE": 5.6}, "spread_in_decades": 1.5}, {"celsius": 700, "log10_per_second": {"r²SCAN+rVV10": 6.3, "HSE06-D3(BJ)": 5.7, "rev-vdW-DF2": 6.9, "RPBE": 6.6}, "spread_in_decades": 1.2}]}, {"of": "Backwards from the path's end over saddle 3.", "rates": [{"celsius": 400, "log10_per_second": {"r²SCAN+rVV10": -3.7, "HSE06-D3(BJ)": -4.8, "rev-vdW-DF2": -3.8, "RPBE": -4.3}, "spread_in_decades": 1.1}, {"celsius": 550, "log10_per_second": {"r²SCAN+rVV10": -0.8, "HSE06-D3(BJ)": -1.7, "rev-vdW-DF2": -0.9, "RPBE": -1.2}, "spread_in_decades": 0.9}, {"celsius": 700, "log10_per_second": {"r²SCAN+rVV10": 1.2, "HSE06-D3(BJ)": 0.5, "rev-vdW-DF2": 1.1, "RPBE": 0.8}, "spread_in_decades": 0.7}]}]}, "notes": ["The search met a form of the surface 0.15 eV below the one that it began from, and energies count from the lower. A state that doesn't share that form may be too high by about as much.", "HSE06-D3(BJ)'s values are less sure, since the program warned of saddle 3 and the path's end (gap may close)."], "states": {"about": "All of these are r²SCAN+rVV10's, unless a key names another method. An atom's number is its place in the cell, and a bonded neighbour is any atom within about 1.3 times the sum of the covalent radii, which at a saddle can be a mere contact. Energies count from the surface before the step, with any arriving gas far away. An imaginary wavenumber is from DFT's curvature along a direction that the optimiser's model gave, so its size is a lower limit. Atoms' moments are Hirshfeld's. A slab's gap and edges are those of the whole thin slab at its k-points, surface states and underside included, so they aren't the material's own. Those points omit Γ, so they can overstate even the slab's gap, and serve only to compare states. The dipole is the whole cell's, and is positive where its positive end is on top.", "in_order": [{"state": "the surface before the step", "is": "a minimum", "energy_eV": 0.0, "bonded_neighbours_Å": {"Ga97": "N16 1.97, In6 2.96, In2 3.02, In18 3.03", "In6": "N8 2.09, N3 2.13, N20 2.21, Ga97 2.96"}, "bader_charges_e": {"Ga97": 0.43, "In6": 1.27}, "moments_muB": {"cell": 1.0, "Ga97": 0.24, "In6": 0.2, "In2": 0.16}, "gap_eV": {"r²SCAN+rVV10": 0.61, "HSE06-D3(BJ)": 0.95}, "band_edges_from_the_vacuum_eV": {"r²SCAN+rVV10": {"highest_filled": -4.62, "lowest_empty": -4.01}, "HSE06-D3(BJ)": {"highest_filled": -4.67, "lowest_empty": -3.72}}, "dipole_e_Å": 0.48}, {"state": "the path's start", "is": "a minimum", "energy_eV": 0.15, "other_bonds_since_the_reactants": "N4–Ga97 formed, and N16–Ga97 and In18–Ga97 parted"}, {"state": "saddle 1", "is": "a saddle", "energy_eV": 0.16, "imaginary_wavenumber_per_cm": 96, "bonded_neighbours_Å": {"Ga97": "N4 1.89, In6 2.93, In22 3.12, In2 3.19", "In6": "N8 2.08, N3 2.09, N20 2.19, Ga97 2.93"}, "bader_charges_e": {"Ga97": 0.58, "In6": 1.38}, "moments_muB": {"cell": 1.0, "In2": 0.16}, "gap_eV": {"r²SCAN+rVV10": 0.09, "HSE06-D3(BJ)": 0.22}, "dipole_e_Å": 0.59, "other_bonds_since_the_reactants": "N4–Ga97 formed, and N16–Ga97 and In18–Ga97 parted"}, {"state": "intermediate 1", "is": "a minimum", "energy_eV": 0.07, "other_bonds_since_the_reactants": "N4–Ga97 formed, and N16–Ga97 and In18–Ga97 parted"}, {"state": "saddle 2", "is": "a saddle", "energy_eV": 0.46, "imaginary_wavenumber_per_cm": 103, "bonded_neighbours_Å": {"Ga97": "In6 2.83, In2 2.83, In18 3.24", "In6": "N8 2.08, N3 2.11, N20 2.22, Ga97 2.83"}, "bader_charges_e": {"Ga97": 0.4, "In6": 1.3}, "moments_muB": {"cell": 1.0, "Ga97": 0.26, "In2": 0.17, "In6": 0.14}, "gap_eV": {"r²SCAN+rVV10": 0.66, "HSE06-D3(BJ)": 1.03}, "dipole_e_Å": 0.5, "other_bonds_since_the_reactants": "N16–Ga97 parted"}, {"state": "intermediate 2", "is": "a minimum", "energy_eV": 0.0}, {"state": "saddle 3", "is": "a saddle", "energy_eV": 1.17, "imaginary_wavenumber_per_cm": 78, "bonded_neighbours_Å": {"Ga97": "N16 1.94, N20 1.97, In6 2.46", "In6": "N8 2.05, N3 2.17, Ga97 2.46"}, "bader_charges_e": {"Ga97": 0.97, "In6": 1.0}, "moments_muB": {"cell": 0.97}, "gap_eV": {"r²SCAN+rVV10": 0.05, "HSE06-D3(BJ)": 0.16}, "dipole_e_Å": 0.62, "other_bonds_since_the_reactants": "N20–Ga97 formed, and In2–Ga97 and In6–N20 parted"}, {"state": "intermediate 3", "is": "a minimum", "energy_eV": 0.59, "other_bonds_since_the_reactants": "N3–Ga97 and N20–Ga97 formed, and In2–Ga97, N3–In6 and In6–N20 parted"}, {"state": "saddle 4", "is": "a saddle", "energy_eV": 0.7, "imaginary_wavenumber_per_cm": 75, "bonded_neighbours_Å": {"Ga97": "N3 1.84, N20 1.88, N16 2.28, In6 2.99", "In6": "N8 2.08, Ga97 2.99"}, "bader_charges_e": {"Ga97": 1.34, "In6": 0.59}, "moments_muB": {"cell": 1.0, "In1": 0.2}, "gap_eV": {"r²SCAN+rVV10": 0.15, "HSE06-D3(BJ)": 0.29}, "dipole_e_Å": 0.55, "other_bonds_since_the_reactants": "N3–Ga97 and N20–Ga97 formed, and In2–Ga97, N3–In6 and In6–N20 parted"}, {"state": "the path's end", "is": "a minimum", "energy_eV": -0.97, "bonded_neighbours_Å": {"Ga97": "N3 1.84, N20 1.89, N8 1.91", "In6": "N8 2.20, In10 3.14, In26 3.42"}, "bader_charges_e": {"Ga97": 1.5, "In6": 0.6}, "moments_muB": {"cell": 0.98}, "gap_eV": {"r²SCAN+rVV10": 0.06, "HSE06-D3(BJ)": 0.16}, "dipole_e_Å": 0.66, "other_bonds_since_the_reactants": "N3–Ga97, In6–In10, N8–Ga97 and N20–Ga97 formed, and In2–Ga97, N3–In6, In6–N20 and N16–Ga97 parted"}]}, "structures": {"about": "Positions in Å of the reacting groups and the atoms that hold them, with the vacuum along +z. The slab is periodic in its plane, so two bonded atoms may be printed a cell apart. The minima and saddles are r²SCAN+rVV10's.", "the path's start": "In2 6.99 0.02 14.32; N3 13.30 2.21 14.57; N4 7.27 2.15 14.59; In6 11.39 3.02 14.44; N8 11.19 5.08 14.56; In10 7.00 5.93 14.34; N16 11.17 -0.63 14.57; In18 10.22 0.05 12.77; N20 10.23 2.21 12.78; In22 8.22 2.92 12.66; In26 10.21 5.75 12.79; Ga97 8.75 2.47 15.72", "saddle 1": "In2 7.06 -0.04 14.43; N3 13.29 2.21 14.57; N4 7.26 2.15 14.57; In6 11.37 3.02 14.46; N8 11.19 5.08 14.55; In10 6.99 5.92 14.33; N16 11.17 -0.63 14.56; In18 10.21 0.04 12.77; N20 10.23 2.21 12.77; In22 8.21 2.91 12.65; In26 10.21 5.75 12.78; Ga97 8.78 2.35 15.67", "saddle 2": "In2 7.08 0.02 14.45; N3 13.26 2.24 14.56; N4 7.34 2.13 14.55; In6 11.29 3.00 14.53; N8 11.17 5.07 14.55; In10 7.00 5.88 14.33; N16 11.06 -0.56 14.56; In18 10.17 0.04 12.66; N20 10.24 2.20 12.75; In22 8.21 2.89 12.72; In26 10.21 5.74 12.78; Ga97 9.39 1.19 15.59", "saddle 3": "In2 6.96 0.16 14.33; N3 13.09 2.26 14.50; N4 7.18 2.20 14.55; In6 11.60 3.57 15.38; N8 11.34 5.50 14.74; In10 6.98 5.87 14.38; N16 11.14 -0.41 14.38; In18 10.07 -0.13 12.42; N20 10.13 2.01 12.79; In22 8.18 2.89 12.79; In26 10.25 5.78 12.90; Ga97 10.62 1.44 14.62", "saddle 4": "In2 6.99 0.18 14.35; N3 13.21 2.10 14.53; N4 7.21 2.23 14.57; In6 10.29 4.00 16.12; N8 11.19 4.99 14.53; In10 6.94 5.88 14.35; N16 11.30 -0.31 14.42; In18 10.14 -0.05 12.59; N20 10.23 2.13 12.76; In22 8.22 2.90 12.81; In26 10.20 5.78 12.82; Ga97 11.40 1.96 14.23", "the path's end": "In2 7.00 0.18 14.37; N3 13.13 2.30 14.42; N4 7.23 2.23 14.57; In6 9.56 4.95 15.95; N8 11.16 4.81 14.45; In10 6.97 5.88 14.43; N16 11.17 -0.64 14.56; In18 10.19 0.05 12.79; N20 10.27 2.24 12.78; In22 8.20 2.90 12.78; In26 10.17 5.74 12.67; Ga97 11.47 2.97 14.03"}, "run_times": ["relaxations with the learned potential PET-MAD and D3(BJ), 5 runs (97 atoms): 34 to 116 s each on 8 vCPUs (AMD EPYC, Intel Xeon).", "r²SCAN+rVV10 relaxation in our DFT code, with the learned potential PET-MAD choosing the steps, 5 runs (97 atoms): 193 to 454 s each on 16 vCPUs (AMD EPYC, Intel Xeon).", "r²SCAN+rVV10 single point in our DFT code, with a search for lower electronic states, 14 runs (97 atoms): 122 to 452 s each on 16 vCPUs (AMD EPYC, Intel Xeon).", "search for the step's paths with the learned potential PET-MAD and D3(BJ) (97 atoms): 3,709 s on 16 vCPUs (AMD EPYC).", "r²SCAN+rVV10 search for saddles and their ends in our DFT code, with the learned potential PET-MAD choosing the steps (97 atoms): 8,954 s on 16 vCPUs (AMD EPYC).", "rev-vdW-DF2 single point in our DFT code, with a search for lower electronic states, 2 runs (97 atoms): 232 to 292 s each on 16 vCPUs (AMD EPYC).", "RPBE single point in our DFT code, with a search for lower electronic states, 2 runs (97 atoms): 113 to 307 s each on 16 vCPUs (AMD EPYC).", "HSE06-D3(BJ) single point in our DFT code, with a search for lower electronic states, 2 runs (97 atoms): 24 to 27 s each on one H100.", "rev-vdW-DF2 single points on 5 structures in our DFT code, with a search for lower electronic states (97 atoms): 741 s on 16 vCPUs (AMD EPYC).", "RPBE single points on 5 structures in our DFT code, with a search for lower electronic states (97 atoms): 746 s on 16 vCPUs (AMD EPYC).", "HSE06-D3(BJ) single points on 5 structures in our DFT code, with a search for lower electronic states (97 atoms): 118 s on one H100.", "r²SCAN+rVV10 force constants by finite differences in our DFT code, 6 runs (97 atoms): 854 to 1,762 s each on 16 vCPUs (AMD EPYC, Intel Xeon)."]}